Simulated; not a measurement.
{"formula": "KNaPdTe2", "space_group": "Cmc2_1", "property": "effective masses", "method": {"name": "r²SCAN+rVV10 without spin–orbit coupling or phonons, as the bare bands' conductivity masses, averaged over each edge's carriers at 300 K", "program": "The DFT code and BoltzTraP2 26.3.1", "known_error": "In our tests against HSE06 with spin–orbit coupling, r²SCAN's mean masses were 8% off for the electrons of 12 semiconductors and 13% off for the holes of nine, which were mostly too light."}, "notes": ["A carrier's mass is the harmonic mean over directions.", "The distance to the next band is the least at one k-point, among the states within 0.1 eV of the edge.", "Spin–orbit coupling on its heavy atoms can change the masses markedly.", "Coordinates of k are in the reciprocal axes of the conventional cell.", "The remaining notes are on the crystal's structure and ground state.", "Without spin–orbit coupling, a narrow gap in r²SCAN+rVV10 of a compound of Sb, Te, Hg or Tl can be too wide as well as too narrow."], "structure": {"cell": {"a": 4.004, "b": 12.109, "c": 12.216}, "sites": [["K", "4a", 0, 0.172, 0], ["Na", "4a", 0, 0.4429, 0.2222], ["Pd", "4a", 0, 0.138, 0.3418], ["Te", "4a", 0, 0.2744, 0.7281], ["Te", "4a", 0, 0.4479, 0.956]], "relaxed_in": "r²SCAN+rVV10", "starting_structure": "a calculated one, made by putting other elements into a structure from the Materials Project or the Crystallography Open Database and relaxing it with the learned potential PET-OMat"}, "values": {"electron_mass_mₑ": 0.58, "electron_masses_by_direction_mₑ": {"along a": 0.24, "along c": 1.3, "along b": 4.4}, "electron_density_of_states_mass_mₑ": 2.2, "effective_density_of_conduction_states_at_300_K_per_cm3": 8.3e+19, "conduction_bottom_at": "near k = (0.24, 0.47, 0)", "distance_to_the_next_conduction_band_eV": 0.16, "hole_mass_mₑ": 1.1, "hole_masses_by_direction_mₑ": {"along c": 0.81, "along b": 1.2, "along a": 1.7}, "hole_density_of_states_mass_mₑ": 1.5, "effective_density_of_valence_states_at_300_K_per_cm3": 4.6e+19, "valence_top_at": "zone-boundary point k = (0, 1, 0)", "distance_to_the_next_valence_band_eV": 0.0}, "ground_state": {"method": "r²SCAN+rVV10", "program": "dft", "energy_above_hull_meV_per_atom": 24, "magnetic_order": "none"}, "run_times": {"this_property": ["r²SCAN+rVV10 single point with band energies, 6 runs (10 atoms, 80 k-points): from 6 s (bands at 40 k-points) to 37 s (bands at 320 k-points) on 16 vCPUs, summing to 2.5 min.", "r²SCAN+rVV10 single point with band energies (10 atoms, 80 k-points, bands at 1 k-point): 16 s on 4 vCPUs (Intel Xeon).", "BoltzTraP2, band interpolation and Boltzmann transport (10 atoms, 4 bands, 743 irreducible k-points): 18 s on 4 vCPUs (Intel Xeon).", "Together these used 42 vCPU-minutes."]}}